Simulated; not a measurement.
{"material": "Si₀.₀₃₁₂₅Ge₀.₉₆₈₇₅/Si₀.₉₆₈₇₅Ge₀.₀₃₁₂₅ on Si₀.₂₅Ge₀.₇₅(001)", "family": "junctions of silicon, germanium and tin", "design": {"substrate": "Si0.25Ge0.75", "face": "001", "first": "Si0.03125Ge0.96875", "second": "Si0.96875Ge0.03125"}, "junction": "Si₀.₀₃₁₂₅Ge₀.₉₆₈₇₅/Si₀.₉₆₈₇₅Ge₀.₀₃₁₂₅ on Si₀.₂₅Ge₀.₇₅(001)", "substrate": "Si0.25Ge0.75", "face": "001", "method": "VASP. Each layer is strained to the substrate's lattice and relaxed in r²SCAN+rVV10. Its band edges are HSE06's, plus the shift that spin–orbit coupling gives the valence edge in r²SCAN. A superlattice of the two, relaxed in r²SCAN, lines them up. An alloy's conduction edge is the centre of its lowest unfolded valley. Its valence edge comes from the centre of its cell's three top levels, split again by the standard three-band formula, with its parents' calculated splitting under this strain and the cell's own strength of spin–orbit coupling.", "check_against_measurements": {"summary": "Against 19 measured junctions on (001), the barrier for holes missed by 0.10 eV on average, which passed narrowly. Most were measured by only one laboratory each, 17 have pure silicon as one side, and only three differ in tin, by up to 10%. The four barriers for electrons all join silicon to alloys with at most 35% germanium, so those in germanium-rich or tin alloys are unchecked, as are junctions of germanium with its tin alloys, the (110) face and the gaps.", "properties": {"barrier for holes": {"bar": "met", "least_change_taken_as_resolved": "0.2 eV"}, "barrier for electrons": {"bar": "missed, with only four measured junctions against the six needed, though those were 0.05 eV off on average", "least_change_taken_as_resolved": "0.2 eV"}}}, "limits": "The atoms are at rest and the interfaces abrupt. Each layer is taken as coherent and uniform, whether or not it could be grown so. This method's gaps are mostly too small, by up to about 0.3 eV in cubic III–V compounds, 0.5 in cubic II–VI ones and 0.9 in ZnO, so it can close a narrow gap that is really open. Against the centre of the top levels in cells of 256 atoms, in r²SCAN without spin–orbit coupling, an alloy's valence edge was mostly within 0.04 eV, but up to 0.12 too low in alloys of very unlike anions, whose highest, partly localised level lay up to 0.18 above it. The small cell also mixes the valleys, so the conduction edge can lie 0.3 eV above the cell's lowest level, and is then uncertain by about 0.1.", "definition": "A barrier is the step in energy that a carrier meets in passing from the first layer into the second, as the mean of the superlattice's two interfaces. For electrons it is the second layer's conduction edge less the first's, and for holes the first layer's valence edge less the second's.", "barriers_eV": {"HSE06": {"electrons": -0.713, "holes": 0.51}, "HSE06 with spin–orbit coupling": {"electrons": -0.713, "holes": 0.602}}, "alignment_as_calculated": "of type II, with electrons in the second layer and holes in the first, whose edges lie 0.03 eV apart (within the method's error of touching)", "first_layer": {"material": "Si0.03125Ge0.96875", "cell": "one special quasirandom structure of 32 atoms", "unstrained_a_by_Vegards_law_A": 5.643, "mean_strain_in_plane_percent": -0.83, "strain_along_growth_axis_percent": 0.6, "mean_tensile_stress_in_plane_GPa": -1.3, "mean_bond_lengths_A": {"Ge–Ge": 2.437, "Si–Ge": 2.401}, "band_gap_eV": {"HSE06": 0.833, "HSE06 with spin–orbit coupling": 0.739}, "HSE06_valleys_above_conduction_edge_eV": {"L": [0.0, 0.0, 0.0, 0.0], "Δ": [0.11, 0.11, 0.24], "Γ": [0.23], "X": [0.29, 0.29, 0.4]}, "splitting_of_top_two_valence_bands_from_its_parents_under_this_strain_eV": 0.071, "small_cells_own_highest_level_above_the_valence_edge_eV": -0.002, "structure_before_relaxing": {"cell_A": [[7.914, 0.0, 0.0], [0.0, 7.914, 0.0], [0.0, 0.0, 11.375]], "symbols": ["Si", "Ge", "Ge", "Ge", "Ge", "Ge", "Ge", "Ge", "Ge", "Ge", "Ge", "Ge", "Ge", "Ge", "Ge", "Ge", "Ge", "Ge", "Ge", "Ge", "Ge", "Ge", "Ge", "Ge", "Ge", "Ge", "Ge", "Ge", "Ge", "Ge", "Ge", "Ge"], "positions_A": [[0.0, 0.0, 0.711], [1.978, 0.0, 2.133], [1.978, 1.978, 3.555], [0.0, 1.978, 4.977], [0.0, 0.0, 6.398], [1.978, 0.0, 7.82], [1.978, 1.978, 9.242], [0.0, 1.978, 10.664], [0.0, 3.957, 0.711], [1.978, 3.957, 2.133], [1.978, 5.935, 3.555], [0.0, 5.935, 4.977], [0.0, 3.957, 6.398], [1.978, 3.957, 7.82], [1.978, 5.935, 9.242], [0.0, 5.935, 10.664], [3.957, 0.0, 0.711], [5.935, 0.0, 2.133], [5.935, 1.978, 3.555], [3.957, 1.978, 4.977], [3.957, 0.0, 6.398], [5.935, 0.0, 7.82], [5.935, 1.978, 9.242], [3.957, 1.978, 10.664], [3.957, 3.957, 0.711], [5.935, 3.957, 2.133], [5.935, 5.935, 3.555], [3.957, 5.935, 4.977], [3.957, 3.957, 6.398], [5.935, 3.957, 7.82], [5.935, 5.935, 9.242], [3.957, 5.935, 10.664]]}, "structure_after_relaxing": {"cell_A": [[7.914, 0.0, 0.0], [0.0, 7.914, 0.0], [0.0, 0.0, 11.354]], "symbols": ["Si", "Ge", "Ge", "Ge", "Ge", "Ge", "Ge", "Ge", "Ge", "Ge", "Ge", "Ge", "Ge", "Ge", "Ge", "Ge", "Ge", "Ge", "Ge", "Ge", "Ge", "Ge", "Ge", "Ge", "Ge", "Ge", "Ge", "Ge", "Ge", "Ge", "Ge", "Ge"], "positions_A": [[0.0, 0.0, 0.71], [1.952, 0.0, 2.107], [1.975, 1.974, 3.543], [-0.0, 1.978, 4.967], [-0.0, -0.0, 6.387], [1.978, 0.0, 7.806], [1.974, 1.975, 9.231], [0.0, 1.952, 10.667], [-0.0, 3.957, 0.711], [1.978, 3.957, 2.13], [1.975, 5.94, 3.543], [0.0, 5.936, 4.967], [0.0, 3.957, 6.386], [1.973, 3.957, 7.811], [1.974, 5.939, 9.231], [0.0, 5.962, 10.667], [3.957, -0.0, 0.709], [5.962, 0.0, 2.107], [5.939, 1.974, 3.543], [3.957, 1.973, 4.962], [3.957, 0.0, 6.388], [5.936, 0.0, 7.806], [5.94, 1.975, 9.231], [3.957, 1.978, 10.643], [3.957, 3.957, 0.71], [5.936, 3.957, 2.13], [5.939, 5.94, 3.543], [3.957, 5.941, 4.962], [3.957, 3.957, 6.387], [5.941, 3.957, 7.811], [5.94, 5.939, 9.231], [3.957, 5.936, 10.643]]}}, "second_layer": {"material": "Si0.96875Ge0.03125", "cell": "one special quasirandom structure of 32 atoms", "unstrained_a_by_Vegards_law_A": 5.439, "mean_strain_in_plane_percent": 2.89, "strain_along_growth_axis_percent": -2.27, "mean_tensile_stress_in_plane_GPa": 4.9, "mean_bond_lengths_A": {"Si–Ge": 2.415, "Si–Si": 2.381}, "band_gap_eV": {"HSE06": 0.63, "HSE06 with spin–orbit coupling": 0.629}, "HSE06_valleys_above_conduction_edge_eV": {"Δ": [0.47, 0.47, 0.0], "X": [0.59, 0.59, 0.18], "L": [1.09, 1.09, 1.09, 1.09], "Γ": [2.29]}, "splitting_of_top_two_valence_bands_from_its_parents_under_this_strain_eV": 0.347, "small_cells_own_highest_level_above_the_valence_edge_eV": -0.004, "structure_before_relaxing": {"cell_A": [[7.914, 0.0, 0.0], [0.0, 7.914, 0.0], [0.0, 0.0, 10.591]], "symbols": ["Si", "Si", "Si", "Si", "Si", "Si", "Si", "Si", "Si", "Si", "Si", "Si", "Si", "Si", "Si", "Si", "Si", "Si", "Si", "Si", "Si", "Si", "Si", "Si", "Si", "Si", "Si", "Si", "Si", "Ge", "Si", "Si"], "positions_A": [[0.0, 0.0, 0.662], [1.978, 0.0, 1.986], [1.978, 1.978, 3.31], [0.0, 1.978, 4.634], [0.0, 0.0, 5.957], [1.978, 0.0, 7.281], [1.978, 1.978, 8.605], [0.0, 1.978, 9.929], [0.0, 3.957, 0.662], [1.978, 3.957, 1.986], [1.978, 5.935, 3.31], [0.0, 5.935, 4.634], [0.0, 3.957, 5.957], [1.978, 3.957, 7.281], [1.978, 5.935, 8.605], [0.0, 5.935, 9.929], [3.957, 0.0, 0.662], [5.935, 0.0, 1.986], [5.935, 1.978, 3.31], [3.957, 1.978, 4.634], [3.957, 0.0, 5.957], [5.935, 0.0, 7.281], [5.935, 1.978, 8.605], [3.957, 1.978, 9.929], [3.957, 3.957, 0.662], [5.935, 3.957, 1.986], [5.935, 5.935, 3.31], [3.957, 5.935, 4.634], [3.957, 3.957, 5.957], [5.935, 3.957, 7.281], [5.935, 5.935, 8.605], [3.957, 5.935, 9.929]]}, "structure_after_relaxing": {"cell_A": [[7.914, 0.0, 0.0], [0.0, 7.914, 0.0], [0.0, 0.0, 10.631]], "symbols": ["Si", "Si", "Si", "Si", "Si", "Si", "Si", "Si", "Si", "Si", "Si", "Si", "Si", "Si", "Si", "Si", "Si", "Si", "Si", "Si", "Si", "Si", "Si", "Si", "Si", "Si", "Si", "Si", "Si", "Ge", "Si", "Si"], "positions_A": [[0.003, -0.0, 0.67], [1.978, 0.0, 1.993], [1.978, 1.975, 3.317], [0.004, 1.975, 4.646], [0.001, 0.0, 5.981], [1.978, 0.0, 7.309], [1.978, 1.978, 8.637], [0.003, 1.974, 9.972], [-0.0, 3.957, 0.664], [1.978, 3.957, 1.992], [1.978, 5.939, 3.317], [0.004, 5.939, 4.646], [0.025, 3.957, 5.96], [1.978, 3.957, 7.308], [1.978, 5.936, 8.637], [0.003, 5.939, 9.972], [3.954, -0.0, 0.67], [5.935, -0.0, 1.994], [5.935, 1.979, 3.323], [3.953, 1.975, 4.646], [3.956, 0.0, 5.981], [5.935, -0.0, 7.31], [5.935, 1.954, 8.658], [3.954, 1.974, 9.972], [3.957, 3.957, 0.664], [5.935, 3.957, 1.993], [5.935, 5.935, 3.323], [3.953, 5.939, 4.646], [3.932, 3.957, 5.96], [5.935, 3.957, 7.309], [5.935, 5.96, 8.658], [3.954, 5.939, 9.972]]}}, "superlattice_before_relaxing": {"cell_A": [[7.914, 0.0, 0.0], [0.0, 7.914, 0.0], [0.0, 0.0, 32.978]], "symbols": ["Si", "Ge", "Ge", "Ge", "Ge", "Ge", "Ge", "Ge", "Ge", "Ge", "Ge", "Ge", "Ge", "Ge", "Ge", "Ge", "Ge", "Ge", "Ge", "Ge", "Ge", "Ge", "Ge", "Ge", "Ge", "Ge", "Ge", "Ge", "Ge", "Ge", "Ge", "Ge", "Si", "Ge", "Ge", "Ge", "Ge", "Ge", "Ge", "Ge", "Ge", "Ge", "Ge", "Ge", "Ge", "Ge", "Ge", "Ge", "Si", "Si", "Si", "Si", "Si", "Si", "Si", "Si", "Si", "Si", "Si", "Si", "Si", "Si", "Si", "Si", "Si", "Si", "Si", "Si", "Si", "Si", "Si", "Si", "Si", "Si", "Si", "Si", "Si", "Ge", "Si", "Si", "Si", "Si", "Si", "Si", "Si", "Si", "Si", "Si", "Si", "Si", "Si", "Si", "Si", "Si", "Si", "Si"], "positions_A": [[0.0, 0.0, 0.71], [1.952, 0.0, 2.107], [1.975, 1.974, 3.543], [-0.0, 1.978, 4.967], [7.914, 7.914, 6.387], [1.978, 0.0, 7.806], [1.974, 1.975, 9.231], [-0.0, 1.952, 10.667], [7.914, 3.957, 0.711], [1.978, 3.957, 2.13], [1.975, 5.94, 3.543], [-0.0, 5.936, 4.967], [0.0, 3.957, 6.386], [1.973, 3.957, 7.811], [1.974, 5.939, 9.231], [-0.0, 5.962, 10.667], [3.957, 0.0, 0.709], [5.962, 0.0, 2.107], [5.939, 1.974, 3.543], [3.957, 1.973, 4.962], [3.957, 0.0, 6.388], [5.936, 0.0, 7.806], [5.94, 1.975, 9.231], [3.957, 1.978, 10.643], [3.957, 3.957, 0.71], [5.936, 3.957, 2.13], [5.939, 5.94, 3.543], [3.957, 5.941, 4.962], [3.957, 3.957, 6.387], [5.941, 3.957, 7.811], [5.94, 5.939, 9.231], [3.957, 5.936, 10.643], [0.0, 0.0, 12.064], [1.952, 0.0, 13.461], [1.975, 1.974, 14.897], [-0.0, 1.978, 16.321], [7.914, 3.957, 12.065], [1.978, 3.957, 13.484], [1.975, 5.94, 14.897], [-0.0, 5.936, 16.321], [3.957, 0.0, 12.063], [5.962, 0.0, 13.461], [5.939, 1.974, 14.897], [3.957, 1.973, 16.316], [3.957, 3.957, 12.064], [5.936, 3.957, 13.484], [5.939, 5.94, 14.897], [3.957, 5.941, 16.316], [0.003, 0.0, 17.701], [1.978, 0.0, 19.025], [1.978, 1.975, 20.348], [0.004, 1.975, 21.677], [0.001, 0.0, 23.012], [1.978, 0.0, 24.34], [1.978, 1.978, 25.668], [0.003, 1.974, 27.003], [7.914, 3.957, 17.695], [1.978, 3.957, 19.024], [1.978, 5.939, 20.348], [0.004, 5.939, 21.677], [0.025, 3.957, 22.991], [1.978, 3.957, 24.339], [1.978, 5.936, 25.668], [0.003, 5.939, 27.003], [3.954, 0.0, 17.701], [5.935, 0.0, 19.026], [5.935, 1.979, 20.354], [3.953, 1.975, 21.677], [3.956, 0.0, 23.012], [5.935, 0.0, 24.341], [5.935, 1.954, 25.689], [3.954, 1.974, 27.003], [3.957, 3.957, 17.695], [5.935, 3.957, 19.025], [5.935, 5.935, 20.354], [3.953, 5.939, 21.677], [3.932, 3.957, 22.991], [5.935, 3.957, 24.34], [5.935, 5.96, 25.689], [3.954, 5.939, 27.003], [0.003, 0.0, 28.332], [1.978, 0.0, 29.656], [1.978, 1.975, 30.979], [0.004, 1.975, 32.308], [7.914, 3.957, 28.326], [1.978, 3.957, 29.655], [1.978, 5.939, 30.979], [0.004, 5.939, 32.308], [3.954, 0.0, 28.332], [5.935, 0.0, 29.657], [5.935, 1.979, 30.985], [3.953, 1.975, 32.308], [3.957, 3.957, 28.326], [5.935, 3.957, 29.656], [5.935, 5.935, 30.985], [3.953, 5.939, 32.308]]}, "superlattice_after_relaxing": {"cell_A": [[7.914, 0.0, 0.0], [0.0, 7.914, 0.0], [0.0, 0.0, 32.978]], "symbols": ["Si", "Ge", "Ge", "Ge", "Ge", "Ge", "Ge", "Ge", "Ge", "Ge", "Ge", "Ge", "Ge", "Ge", "Ge", "Ge", "Ge", "Ge", "Ge", "Ge", "Ge", "Ge", "Ge", "Ge", "Ge", "Ge", "Ge", "Ge", "Ge", "Ge", "Ge", "Ge", "Si", "Ge", "Ge", "Ge", "Ge", "Ge", "Ge", "Ge", "Ge", "Ge", "Ge", "Ge", "Ge", "Ge", "Ge", "Ge", "Si", "Si", "Si", "Si", "Si", "Si", "Si", "Si", "Si", "Si", "Si", "Si", "Si", "Si", "Si", "Si", "Si", "Si", "Si", "Si", "Si", "Si", "Si", "Si", "Si", "Si", "Si", "Si", "Si", "Ge", "Si", "Si", "Si", "Si", "Si", "Si", "Si", "Si", "Si", "Si", "Si", "Si", "Si", "Si", "Si", "Si", "Si", "Si"], "positions_A": [[-0.0, 0.0, 0.683], [1.95, 0.0, 2.085], [1.974, 1.972, 3.526], [0.0, 1.978, 4.955], [7.914, 7.914, 6.379], [1.978, -0.0, 7.804], [1.973, 1.974, 9.233], [0.0, 1.951, 10.673], [7.914, 3.957, 0.685], [1.978, 3.957, 2.112], [1.974, 5.942, 3.526], [0.0, 5.936, 4.955], [-0.0, 3.957, 6.379], [1.974, 3.957, 7.809], [1.973, 5.939, 9.233], [0.0, 5.963, 10.673], [3.957, 0.0, 0.682], [5.964, 0.0, 2.085], [5.939, 1.972, 3.526], [3.957, 1.974, 4.949], [3.957, 0.0, 6.38], [5.936, -0.0, 7.804], [5.941, 1.974, 9.233], [3.957, 1.978, 10.647], [3.957, 3.957, 0.684], [5.935, 3.957, 2.112], [5.939, 5.942, 3.526], [3.957, 5.94, 4.949], [3.957, 3.957, 6.38], [5.94, 3.957, 7.81], [5.941, 5.939, 9.233], [3.957, 5.936, 10.647], [0.0, -0.0, 12.071], [1.95, -0.0, 13.47], [1.973, 1.973, 14.91], [-0.001, 1.978, 16.345], [7.914, 3.957, 12.071], [1.978, 3.957, 13.495], [1.973, 5.941, 14.91], [-0.001, 5.935, 16.345], [3.957, -0.0, 12.071], [5.964, -0.0, 13.469], [5.941, 1.973, 14.908], [3.958, 1.972, 16.334], [3.957, 3.957, 12.071], [5.936, 3.957, 13.494], [5.941, 5.941, 14.908], [3.958, 5.942, 16.334], [-0.002, -0.0, 17.712], [1.979, -0.0, 19.022], [1.979, 1.974, 20.349], [0.004, 1.975, 21.678], [0.001, -0.0, 23.013], [1.979, 0.0, 24.342], [1.979, 1.978, 25.67], [0.004, 1.974, 27.004], [7.913, 3.957, 17.713], [1.981, 3.957, 19.026], [1.979, 5.94, 20.349], [0.004, 5.939, 21.678], [0.025, 3.957, 22.993], [1.978, 3.957, 24.341], [1.979, 5.936, 25.67], [0.004, 5.94, 27.004], [3.959, -0.0, 17.71], [5.935, -0.0, 19.033], [5.935, 1.979, 20.358], [3.952, 1.975, 21.68], [3.956, -0.0, 23.014], [5.935, 0.0, 24.343], [5.935, 1.953, 25.692], [3.953, 1.975, 27.006], [3.958, 3.957, 17.701], [5.933, 3.957, 19.029], [5.935, 5.934, 20.358], [3.952, 5.939, 21.68], [3.932, 3.957, 22.993], [5.935, 3.957, 24.342], [5.935, 5.961, 25.692], [3.953, 5.939, 27.006], [0.005, 0.0, 28.333], [1.978, 0.0, 29.662], [1.974, 1.977, 30.986], [-0.001, 1.956, 32.315], [7.914, 3.957, 28.326], [1.975, 3.957, 29.658], [1.974, 5.938, 30.986], [-0.001, 5.958, 32.315], [3.952, 0.0, 28.334], [5.936, 0.0, 29.653], [5.94, 1.975, 30.982], [3.958, 1.978, 32.293], [3.957, 3.957, 28.332], [5.939, 3.957, 29.658], [5.94, 5.939, 30.982], [3.958, 5.936, 32.293]]}, "run_times": ["r²SCAN+rVV10 relaxation of a strained layer in VASP, 2 runs (32 atoms): 512 to 2,747 s each on 16 vCPUs (AMD EPYC).", "r²SCAN and HSE06 levels of a strained layer in VASP, 2 runs (32 atoms): 498 to 2,675 s each on 16 vCPUs (AMD EPYC).", "r²SCAN levels of a strained layer, without and with spin–orbit coupling, in VASP, 2 runs (32 atoms): 168 to 1,064 s each on 16 vCPUs (AMD EPYC, Intel Xeon).", "r²SCAN relaxation of the superlattice in VASP (96 atoms): 636 s on 60 vCPUs (AMD EPYC)."]}